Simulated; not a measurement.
{"formula": "C12H12CoN4O4", "space_group": "C2/c", "property": "magnetic ordering temperature, exchange couplings and magnons", "method": {"name": "r²SCAN+rVV10 fit to collinear orders' energies, with a classical Monte Carlo", "program": "The DFT code and UppASD 6.0.2", "known_error": "On insulators in our tests, it came within a quarter of the measured ordering temperature for 8 of 17, and was mostly too high."}, "notes": ["The couplings are from the energies of collinear orders, with the relaxed crystal held. 13 runs were made, in cells of up to 132 atoms. The k-meshes have 8 to 25 points.", "The Curie–Weiss temperature is much rougher than an ordering temperature, and can have the wrong sign where couplings compete.", "A coupling's neighbours are the number of such pairs that an atom of its first site has, on average.", "With the same couplings, quantum spins S would have mean-field and Curie–Weiss temperatures (S + 1)/S times as large as these classical ones.", "The remaining notes are on the crystal's structure and ground state.", "Without a U, the gap in r²SCAN+rVV10 of a compound with moments on an open d shell can be several times too narrow.", "r²SCAN+rVV10 can choose the wrong magnetic order, or give one to a crystal that really has none."], "caution": "Some of these results are doubtful; see the notes after them.", "values": {"neel_temperature_K": null, "mean_field_temperature_K": 42, "curie_weiss_temperature_K": -42, "model_keeps_the_order": true, "magnon_bandwidth_meV": 7.2, "fastest_magnon_speed_km_per_s": 6.0, "mean_spins_with_what_they_induce_μB": {"Co": 3.0}, "chief_couplings": [{"pair": "Co–Co", "distance_Å": 5.49, "neighbours": 2, "spins": "opposed", "J_meV": -5.37}, {"pair": "Co–Co", "distance_Å": 8.45, "neighbours": 4, "spins": "half opposed", "J_meV": -0.01}, {"pair": "Co–Co", "distance_Å": 8.5, "neighbours": 2, "spins": "half opposed", "J_meV": 0.0}]}, "structure": {"cell": {"a": 15.986, "b": 5.49, "c": 16.132, "beta": 116.48}, "sites": [["Co", "4e", 0, 0.1662, 0.25], ["C", "8f", 0.0008, 0.3328, 0.7026], ["C", "8f", 0.1549, 0.288, 0.5725], ["C", "8f", 0.1966, 0.0383, 0.3995], ["C", "8f", 0.2005, 0.3198, 0.2967], ["C", "8f", 0.2042, 0.1554, 0.655], ["C", "8f", 0.2082, 0.4489, 0.5473], ["O", "8f", 0.002, 0.1292, 0.6676], ["O", "8f", -0.0005, 0.4629, 0.3328], ["N", "8f", 0.0627, 0.2548, 0.5199], ["N", "8f", 0.1489, 0.1704, 0.3221], ["H", "8f", 0.0251, 0.1762, 0.5493], ["H", "8f", 0.0293, 0.3514, 0.4606], ["H", "8f", 0.1546, 0.0774, 0.9204], ["H", "8f", 0.1625, 0.4239, 0.2339], ["H", "8f", 0.1674, 0.0315, 0.6794], ["H", "8f", 0.1752, 0.4458, -0.016]], "relaxed_in": "r²SCAN+rVV10", "starting_structure": "a measured one from the Crystallography Open Database"}, "ground_state": {"method": "r²SCAN+rVV10", "program": "dft", "energy_above_hull_meV_per_atom": 161, "magnetic_order": "antiferromagnetic"}, "notes_on_the_results": {"notes": ["They are fitted to E = −Σ J e·e over pairs of unit vectors, so a positive J favours parallel spins. There are 5 couplings, out to 8.9 Å, which take in those of longer bonds. Of the couplings, 2 are too small to tell from none, and taken as none. The fit misses the energies by 0.00 meV per spin, where those energies span 11 meV per spin.", "All of one atom's couplings add up to: Co +10.7 meV. In such a sum each counts as positive where it favours this order. In the model, parallel spins lie 11 meV per spin above this order, with the structure held.", "This order isn't quite stable in the model, but cooling it in UppASD finds nothing that is lower by a thousandth of its energy.", "In a classical Monte Carlo (UppASD) it orders at 0.55 K, against 42 K in mean field. Its couplings of over a twentieth of the strongest join the spins only into chains. The Monte Carlo's figure then rests on what little holds the order together, and on the shape of the sample that was simulated, so it isn't given as a value. Whether and where the real crystal orders would also depend on quantum fluctuations and on the anisotropy, which is left out.", "The magnons are from linear spin-wave theory without anisotropy. The long waves' speed in the slowest direction couldn't be settled."]}, "run_times": {"this_property": ["r²SCAN+rVV10 single point, 13 runs (spin-polarised): from 28 s (66 atoms, 25 k-points) to 68 s (132 atoms, 12 k-points) on 16 vCPUs (AMD EPYC), summing to 11 min.", "UppASD, classical Heisenberg Monte Carlo temperature scan with the model's ground state and spin waves (4 spins and 16 couplings per cell, supercells of some thousands of spins): 25 s on 16 vCPUs (AMD EPYC).", "Together these used 3.0 vCPU-hours."]}}